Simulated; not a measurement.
{"formula": "Ti", "space_group": "P6_3/mmc", "property": "relaxed structure and ground state", "method": {"name": "revPBE+D3", "program": "dft", "in_general": "The crystal is relaxed with density functional theory in a plane-wave PAW code, using revPBE+D3, with spin. That is revPBE, a GGA functional, with the D3(BJ) correction for dispersion forces. DFT starts from a learned potential's guess (PET-MAD or PET-OMat) where that lies near the starting structure, and from the starting structure too where the guess goes far. A few collinear magnetic orders are tried wherever a moment survives, and the relaxation keeps the starting symmetry unless such an order lowers it. All this is at 0 K, for perfectly ordered crystals, without zero-point energy, spin–orbit coupling or a Hubbard U."}, "values": {"volume_Å3_per_atom": 16.07, "density_g_per_cm3": 4.95, "formation_energy_eV_per_atom": 0.019, "band_gap_eV": 0.0, "magnetic_order": "none"}, "structure": {"cell": {"a": 2.861, "c": 4.535}, "sites": [["Ti", "2c", "1/3", "2/3", 0.25]], "relaxed_in": "revPBE+D3", "starting_structure": "a measured one from the Crystallography Open Database", "before_relaxation": {"space_group": "P6_3/mmc", "cell": {"a": 2.95, "c": 4.686}, "sites": [["Ti", "2c", "1/3", "2/3", 0.25]]}}, "measured": ["Measured at an unlisted temperature: a = 2.950 Å and c = 4.686 Å (Acta Geologica Sinica 87, 1275, 2013; COD 9017383). The relaxed volume is 9.0% smaller."], "notes_on_the_results": {"notes": ["Relaxed Ti: space group P6_3/mmc, 2 atoms in the primitive cell, 16.07 Å³ per atom, 4.95 g/cm³", "Neighbours: Ti has 12 Ti (6 at 2.81 and 6 at 2.86 Å) [anticuboctahedron].", "Formation energy: 0.019 eV per atom, from ω-Ti (space group P6/mmm; revPBE+D3 puts this form 19 meV per atom lower than hcp Ti).", "Magnetism: no moments. No lower state came from starting with parallel or opposed spins.", "Band gap (revPBE+D3): none, so it is a metal. The density of states at the Fermi level, averaged over about 0.1 eV, is 0.90 per eV per atom."]}, "run_times": {"this_calculation": ["revPBE+D3 single point, 7 runs: from 1 s (2 atoms, 320 k-points, spin-polarised) to 7 s (4 atoms, 1,152 k-points, spin-polarised, light settings) on 4 vCPUs (AMD EPYC), summing to 25 s.", "revPBE+D3 relaxation, 2 runs (2 atoms): 7 s (3,179 k-points, 8 steps) and 10 s (7,935 k-points, 4 steps) on 4 vCPUs (AMD EPYC).", "revPBE+D3 single point with band energies (2 atoms, 1,764 k-points, bands at 472 k-points): 2 s on 4 vCPUs (AMD EPYC).", "s-dftd3, D3 dispersion energies at several volumes (2 atoms): 1 s on 4 vCPUs (AMD EPYC).", "Together these used 3.0 vCPU-minutes."]}}